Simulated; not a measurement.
{"layers_of": "CO", "formula": "CO", "series": "Only the coverage changes.", "face": "Al₃Ti(110)", "about": "Part of a network of reactions for the thermal atomic layer deposition of Al3Ti on itself. The slab was cut from the crystal at rev-vdW-DF2's lattice (a = 3.833, c = 8.610 Å), and is 8.1 Å thick, with its lowest 57% of atoms held and Al outermost. In rev-vdW-DF2 it had the lowest surface energy of 23 endings of 9 low-index faces that aren't polar, each in its smallest cell, at chemical potentials midway between those of the film's equilibria with its two neighbouring solids. In rev-vdW-DF2's tests of this slab with Cl, CO and an adatom, a finer k-mesh than the energies' moved an energy of adsorption by up to 0.03 eV (1.9%), a wider cell (where the site was the same) by 0.007 eV (0.5%), and more held layers by 0.07 eV (4.5%), where the percentages are of those energies' mean size.", "method": "Plane-wave PAW DFT in our DFT code. rev-vdW-DF2 made the structures and vibrations, from starts that learned potentials proposed, and r²SCAN+rVV10, optB88-vdW and RPBE are single points on those structures. optB88-vdW is close kin to rev-vdW-DF2, so their agreement shows little. RPBE has no dispersion, so it binds large fragments too weakly, to the slab and to each other. A star marks what is adsorbed. Energies are electronic, with no zero-point energy unless they say so. PET-MAD ran with D3 dispersion. The slab is Al66Ti18, with its lowest 48 atoms held, in a cell of 1.40 nm² by 25 Å, with a dipole correction. Its k-mesh is 2×2 shifted for structures and 3×3 shifted for energies, which are extrapolated from a Gaussian smearing of 0.2 eV. Each energy had a search for lower electronic states. rev-vdW-DF2's also tested for a magnet, and the other methods have spin only where it found one. Each layer is the lowest that was found with every copy whole and touching the slab, and with no atom of the slab over about 1.8 Å from its site. It has to repeat with the cell, so an order that doesn't fit is missed. Copies may not come within bonding distance, of about 1.25 single bonds, except by metal, Si or B atoms, or as bare P. Nothing here tests a layer against breaking up, or against a compound of the film.", "known_errors": ["Against 9 binding energies of H, O and small molecules on Ru, Rh and Ir, derived from measurements, the mean absolute error was 0.33 eV (29% of the mean size) in rev-vdW-DF2, 0.49 (43%) in r²SCAN+rVV10, 0.33 (29%) in optB88-vdW and 0.29 (25%) in RPBE. In rev-vdW-DF2, all of them were too strong. RPBE's error is mostly that of NH₃ and two alkanes, which it binds too weakly or not at all. In rev-vdW-DF2, 7 differences between them of over 0.2 eV (0.61 on average) were 25% off, and 100% had the right sign. So rev-vdW-DF2 missed our pass mark (0.2 eV and 25%, with differences under 50% off and 85% right in sign). Trends between faces are barely tested. No measured case had a halogen, a precursor or a large ligand, or was on Mo or a compound.", "Against the 7 densest layers seen in vacuum on Ru and Rh, the mean absolute error was 0.10 of a layer (17% of the mean size) in rev-vdW-DF2, 0.14 (23%) in r²SCAN+rVV10, 0.10 (17%) in optB88-vdW and 0.08 (14%) in RPBE. Ours end where one more molecule binds by under 30 kT, partly at assumed temperatures, and Cl's and Br's were 56% and 31% too dense in rev-vdW-DF2, though slow sticking may limit the measured ones. Against 2 measured falls of binding with coverage on Ru, the mean absolute error was 0.18 eV (41% of the mean size) in rev-vdW-DF2, 0.15 (34%) in r²SCAN+rVV10, 0.18 (40%) in optB88-vdW and 0.07 (16%) in RPBE. So rev-vdW-DF2 met our pass mark (20% in the layers, and 0.2 eV and 50% in the falls). No measured case was of a large ligand, or on Mo or a compound.", "For 42 random fragments and faces, a search twice as long from another seed differed by 0.010 eV a copy on average over 216 counts (4% of their mean change with coverage), and 0.24 at worst, where no atom of the slab had moved by over 0.8 Å. Where one had, it was 0.037 eV a copy on average over 69 counts (11% of their mean change with coverage), and 0.23 at worst.", "In 54 random cases with no spin in the narrower cells, VASP's r²SCAN+rVV10 gave the changes in a copy's mean energy with coverage within 0.011 eV of this program's on average (2.4% of their mean size), and 0.05 eV at worst."], "search": "At each count the learned potential PET-MAD began 80 to 96 relaxations, of ordered and random arrangements and of changes to the lowest. Another learned potential also ranked the lowest, with short anneals. DFT relaxed up to 4 of each count, and a lower one may exist.", "reaction": "CO(g) → CO*", "how_to_read": "A further copy's energy is the mean for those added since the row before. Structures have z from the clean slab's highest atom. Only the last listed copy vibrates, with everything else still, and it needn't be a typical one.", "clean_face_in_rev-vdW-DF2": {"sides_Å": [[10.84, 0.0], [-2.71, 12.91]], "repeats_of_its_smallest_cell": 6, "work_function_eV": 4.3, "highest_atoms_Å": "Ti 2.71 0.00 -1.28; Ti 8.13 0.00 -1.28; Ti 5.42 4.30 -1.28; Ti 0.00 4.30 -1.28; Ti 2.71 8.61 -1.28; Ti 8.13 8.61 -1.28; Al 5.42 0.00 -1.10; Al 0.00 0.00 -1.10; Al 8.13 4.30 -1.10; Al 2.71 4.30 -1.10; Al 5.42 8.61 -1.10; Al 0.00 8.61 -1.10; Al 4.06 2.15 0.00; Al 9.49 2.15 0.00; Al 6.78 6.46 0.00; Al 1.36 6.46 0.00; Al 4.07 10.76 0.00; Al -1.36 10.76 0.00; Al 6.78 2.15 0.00; Al 1.35 2.15 0.00; Al -1.36 6.46 0.00; Al 4.07 6.46 0.00; Al 6.78 10.76 0.00; Al 1.36 10.76 0.00"}, "layers": [{"copies": 1, "per_nm²": 0.7, "each_further_copy_eV": {"rev-vdW-DF2": -1.27, "r²SCAN+rVV10": -1.29, "optB88-vdW": -1.23, "RPBE": -0.8, "range": "0.49 eV, 43% of their mean size (0.06 eV without RPBE)", "signs": "agree"}, "in_rev-vdW-DF2": {"copies_by_their_bonds": {"C to 1 Ti": 1}, "bonds_to_the_slab_Å": {"C–Ti": "2.06"}, "mean_bader_charge_e": -0.76, "work_function_eV": 4.47, "largest_move_of_a_slab_atom_Å": 0.15, "the_last_copy's_wavenumbers_cm-1": "41 84 341 403 409 1776", "structure_Å": "C 5.43 4.31 0.93; O 5.44 4.31 2.11"}}, {"copies": 3, "per_nm²": 2.1, "each_further_copy_eV": {"rev-vdW-DF2": -1.17, "r²SCAN+rVV10": -1.19, "optB88-vdW": -1.12, "RPBE": -0.7, "range": "0.49 eV, 47% of their mean size (0.07 eV without RPBE)", "signs": "agree"}, "mean_of_all_copies_eV": {"rev-vdW-DF2": -1.2, "r²SCAN+rVV10": -1.22, "optB88-vdW": -1.16, "RPBE": -0.74}, "in_rev-vdW-DF2": {"copies_by_their_bonds": {"C to 1 Ti": 3}, "bonds_to_the_slab_Å": {"C–Ti": "2.06"}, "to_the_nearest_other_copy_Å": "5.21 to 5.25", "mean_bader_charge_e": -0.75, "work_function_eV": 4.76, "largest_move_of_a_slab_atom_Å": 0.15, "the_last_copy's_wavenumbers_cm-1": "43 88 338 399 410 1786", "structure_Å": "C 5.43 4.40 0.92; O 5.43 4.41 2.10; C 8.15 -0.04 0.94; O 8.15 -0.05 2.12; C -0.06 12.86 0.94; O -0.08 12.85 2.12"}}, {"copies": 6, "per_nm²": 4.3, "each_further_copy_eV": {"rev-vdW-DF2": -0.97, "r²SCAN+rVV10": -0.98, "optB88-vdW": -0.91, "RPBE": -0.5, "range": "0.48 eV, 57% of their mean size (0.07 eV without RPBE)", "signs": "agree"}, "mean_of_all_copies_eV": {"rev-vdW-DF2": -1.08, "r²SCAN+rVV10": -1.1, "optB88-vdW": -1.03, "RPBE": -0.62}, "in_rev-vdW-DF2": {"copies_by_their_bonds": {"C to 1 Ti": 6}, "bonds_to_the_slab_Å": {"C–Ti": "2.07"}, "to_the_nearest_other_copy_Å": "5.08", "mean_bader_charge_e": -0.75, "work_function_eV": 5.19, "largest_move_of_a_slab_atom_Å": 0.12, "the_last_copy's_wavenumbers_cm-1": "51 101 335 396 400 1784", "structure_Å": "C 2.69 8.61 0.91; O 2.69 8.61 2.09; C 5.42 4.31 0.91; O 5.43 4.31 2.09; C 8.13 0.00 0.91; O 8.13 0.00 2.09; C 8.12 8.61 0.91; O 8.12 8.61 2.09; C -0.01 4.31 0.91; O -0.01 4.31 2.09; C -0.01 12.92 0.91; O -0.01 12.92 2.09"}}, {"copies": 9, "per_nm²": 6.4, "mean_of_all_copies_eV": {"rev-vdW-DF2": -1.05, "r²SCAN+rVV10": -1.1, "optB88-vdW": -1.06, "RPBE": -0.49}, "in_rev-vdW-DF2": {"copies_by_their_bonds": {"C to 1 Al": 3, "C to 3 Al and 1 Ti; O to 1 Al": 2, "C to 3 Al and 1 Ti; O to 2 Al": 2, "C to 1 Ti": 1, "C to 1 Al and 1 Ti": 1}, "bonds_to_the_slab_Å": {"C–Al": "2.00 to 2.55", "C–Ti": "1.93 to 2.06", "O–Al": "1.87 to 1.91"}, "to_the_nearest_other_copy_Å": "2.62 to 3.16", "mean_bader_charge_e": -1.29, "work_function_eV": 4.67, "largest_move_of_a_slab_atom_Å": 1.2, "the_last_copy_is_bonded": "C to 3 Al and 1 Ti; O to 2 Al", "the_last_copy's_wavenumbers_cm-1": "334 375 420 450 497 836", "structure_Å": "C 6.66 6.65 2.03; O 6.63 6.76 3.17; C 6.25 12.12 0.29; O 6.74 11.52 1.30; C 4.30 8.65 0.14; O 4.96 9.59 1.06; C -0.48 4.29 0.94; O -0.68 4.25 2.11; C -0.85 12.09 0.25; O -1.35 11.49 1.26; C 5.06 4.23 0.93; O 4.90 4.18 2.11; C 1.28 1.78 2.01; O 1.24 1.47 3.11; C 6.78 1.76 1.99; O 6.80 1.39 3.08; C 1.11 8.63 0.15; O 0.45 9.58 1.06"}}, {"copies": 12, "per_nm²": 8.6, "mean_of_all_copies_eV": {"rev-vdW-DF2": -0.99, "r²SCAN+rVV10": -1.05, "optB88-vdW": -1.0, "RPBE": -0.4}, "in_rev-vdW-DF2": {"copies_by_their_bonds": {"C to 1 Al": 3, "C to 3 Al and 1 Ti; O to 1 Al": 2, "C to 2 Al and 1 Ti; O to 1 Al": 1, "C to 1 Ti": 1, "C to 3 Al and 1 Ti; O to 2 Al": 1, "C to 4 Al and 1 Ti; O to 2 Al": 1, "C to 4 Al and 1 Ti; O to 1 Al": 1, "C to 2 Al": 1, "C to 1 Al and 1 Ti": 1}, "bonds_to_the_slab_Å": {"C–Al": "1.95 to 2.51", "C–Ti": "1.93 to 2.17", "O–Al": "1.78 to 1.91"}, "to_the_nearest_other_copy_Å": "2.41 to 3.10", "mean_bader_charge_e": -1.43, "work_function_eV": 5.0, "largest_move_of_a_slab_atom_Å": 1.66, "the_last_copy_is_bonded": "C to 1 Al and 1 Ti", "the_last_copy's_wavenumbers_cm-1": "125 152 352 412 425 1732", "structure_Å": "C 7.20 6.01 2.04; O 7.46 5.60 3.07; C 6.28 11.97 0.18; O 6.78 11.32 1.15; C 1.54 1.77 1.94; O 1.71 1.42 3.02; C 1.22 13.28 0.51; O 1.46 12.48 1.53; C -0.20 4.33 1.01; O -0.27 4.28 2.19; C 4.17 8.67 0.17; O 4.79 9.58 1.13; C -0.92 11.74 0.01; O -1.40 11.10 1.02; C 1.09 8.57 0.12; O 0.78 9.52 1.26; C 8.36 8.13 0.79; O 7.51 8.40 1.93; C 2.72 6.16 1.68; O 2.66 5.68 2.75; C 6.46 1.55 1.91; O 6.33 1.06 2.94; C 5.16 4.20 0.95; O 5.07 4.13 2.13"}}, {"copies": 15, "per_nm²": 10.7, "mean_of_all_copies_eV": {"rev-vdW-DF2": -0.88, "r²SCAN+rVV10": -0.94, "optB88-vdW": -0.88, "RPBE": -0.32}, "in_rev-vdW-DF2": {"copies_by_their_bonds": {"C to 1 Al": 7, "C to 3 Al and 1 Ti; O to 2 Al": 2, "C to 2 Al and 1 Ti; O to 1 Al": 2, "C to 3 Al and 1 Ti": 1, "C to 2 Al and 1 Ti": 1, "C to 1 Al and 1 Ti": 1, "C to 3 Al and 1 Ti; O to 1 Al": 1}, "bonds_to_the_slab_Å": {"C–Al": "1.99 to 2.55", "C–Ti": "1.91 to 2.09", "O–Al": "1.83 to 1.89"}, "to_the_nearest_other_copy_Å": "2.57 to 2.90", "work_function_eV": 5.03, "largest_move_of_a_slab_atom_Å": 1.08, "the_last_copy_is_bonded": "C to 1 Al", "the_last_copy's_wavenumbers_cm-1": "47 68 275 307 317 1995", "structure_Å": "C 7.88 8.51 0.91; O 7.73 8.50 2.12; C 5.92 4.36 0.88; O 6.15 4.37 2.05; C 6.41 1.49 1.84; O 6.29 0.97 2.86; C 0.33 4.27 0.90; O 0.49 4.22 2.09; C 4.35 8.76 0.11; O 5.03 9.72 0.99; C 3.55 2.95 2.02; O 3.39 3.46 3.03; C 9.27 2.09 2.02; O 9.19 2.04 3.16; C 1.18 6.78 2.23; O 1.16 7.21 3.29; C 1.07 8.64 0.14; O 0.47 9.57 1.15; C 6.29 12.41 0.41; O 6.75 11.78 1.42; C 1.21 1.48 1.84; O 1.25 0.96 2.86; C -1.02 12.06 0.14; O -1.48 11.48 1.19; C 1.27 13.20 0.45; O 1.50 12.46 1.51; C 8.94 6.00 1.94; O 8.76 5.60 3.00; C 4.27 6.74 2.18; O 4.39 6.99 3.30"}}, {"copies": 18, "per_nm²": 12.9, "mean_of_all_copies_eV": {"rev-vdW-DF2": -0.81, "r²SCAN+rVV10": -0.87, "optB88-vdW": -0.82, "RPBE": -0.22}, "in_rev-vdW-DF2": {"copies_by_their_bonds": {"C to 1 Al": 9, "C to 2 Al and 1 Ti": 3, "C to 3 Al and 1 Ti; O to 2 Al": 2, "C to 2 Al and 1 Ti; O to 1 Al": 2, "C to 3 Al and 1 Ti; O to 1 Al": 1, "C to 1 Al and 1 Ti; O to 1 Al": 1}, "bonds_to_the_slab_Å": {"C–Al": "1.97 to 2.55", "C–Ti": "1.93 to 2.16", "O–Al": "1.78 to 1.90"}, "to_the_nearest_other_copy_Å": "2.25 to 2.82", "mean_bader_charge_e": -1.07, "work_function_eV": 4.82, "largest_move_of_a_slab_atom_Å": 1.37, "the_last_copy_is_bonded": "C to 1 Al", "the_last_copy's_wavenumbers_cm-1": "92 105 273 303 370 1946", "structure_Å": "C 8.21 8.53 0.74; O 7.80 8.76 2.00; C 4.89 4.32 0.83; O 4.63 4.30 2.01; C 7.04 2.62 1.98; O 7.14 2.93 3.08; C -0.57 4.24 0.84; O -0.86 4.19 2.01; C 4.39 8.57 0.15; O 4.91 9.59 1.17; C 4.27 1.73 2.01; O 4.34 1.39 3.10; C 9.59 1.45 1.87; O 9.57 0.95 2.90; C 1.65 5.70 2.09; O 1.79 5.18 3.11; C 1.01 8.38 0.23; O 0.25 9.39 1.19; C 2.63 10.07 3.01; O 3.24 10.25 3.94; C 6.62 12.10 0.10; O 6.95 11.48 1.18; C 4.46 12.83 0.74; O 4.20 12.68 1.91; C 1.45 2.08 2.01; O 1.49 1.97 3.15; C -1.13 12.36 0.20; O -1.39 11.68 1.25; C 1.11 12.53 0.20; O 1.43 11.97 1.30; C 6.96 6.20 2.00; O 6.99 5.91 3.12; C 9.85 6.80 2.08; O 9.91 7.09 3.18; C 4.14 6.88 2.13; O 4.09 7.37 3.17"}}, {"copies": 21, "per_nm²": 15.0, "mean_of_all_copies_eV": {"rev-vdW-DF2": -0.64, "r²SCAN+rVV10": -0.69, "optB88-vdW": -0.65, "RPBE": -0.04}, "in_rev-vdW-DF2": {"copies_by_their_bonds": {"C to 1 Al": 11, "C to 3 Al and 1 Ti": 3, "C to 2 Al and 1 Ti": 3, "C to 3 Al and 1 Ti; O to 1 Al": 1, "C to 1 Al and 1 Ti": 1, "C to 3 Al and 1 Ti; O to 2 Al": 1, "C to 4 Al and 1 Ti; O to 2 Al": 1}, "bonds_to_the_slab_Å": {"C–Al": "1.96 to 2.55", "C–Ti": "1.94 to 2.30", "O–Al": "1.79 to 1.96"}, "to_the_nearest_other_copy_Å": "2.21 to 2.87", "work_function_eV": 4.9, "largest_move_of_a_slab_atom_Å": 1.41, "the_last_copy_is_bonded": "C to 1 Al", "the_last_copy's_wavenumbers_cm-1": "126 170 260 299 327 2004", "structure_Å": "C -1.58 12.82 0.39; O -2.19 12.73 1.51; C 4.10 4.15 0.78; O 3.69 4.09 1.93; C 1.11 7.05 2.21; O 1.11 7.63 3.21; C 1.19 12.47 0.28; O 1.61 12.00 1.44; C 6.24 4.80 0.95; O 6.53 4.93 2.10; C 9.42 4.20 0.76; O 8.98 4.06 1.89; C -0.99 11.05 2.41; O -0.81 11.18 3.53; C 6.98 11.11 2.19; O 6.82 11.34 3.29; C -1.59 6.64 2.18; O -1.61 6.52 3.32; C 3.81 6.41 2.40; O 3.71 6.59 3.53; C 6.81 2.21 2.09; O 6.78 2.37 3.23; C 4.82 12.67 0.76; O 4.53 12.58 1.93; C 1.08 8.62 0.11; O 0.39 9.54 1.05; C 6.49 7.46 2.30; O 6.33 7.66 3.42; C 2.89 9.87 2.99; O 3.72 9.80 3.77; C 8.36 8.95 0.74; O 8.41 8.95 1.98; C 4.69 8.39 0.19; O 5.25 9.60 0.94; C 1.38 2.03 2.28; O 1.44 1.87 3.41; C 4.11 1.59 2.19; O 4.18 1.32 3.30; C 0.76 4.43 1.03; O 1.03 4.44 2.20; C 9.50 1.58 2.09; O 9.47 1.33 3.21"}}], "denser_layers": "With 24 copies DFT's relaxations left no such layer: two copies came within bonding distance (5 starts); a copy rose out of contact with the slab (1 start); a copy broke up (1 start). Beyond 18 in the cell further copies are unbound against CO(g) in every method, so those rows are forced packings. A real layer may saturate well before that, or take up more by rebuilding the face further.", "lower_structures": ["In rev-vdW-DF2, with 15 in the cell, a start in which a copy broke up ended 2.81 eV a cell lower, so that layer is at best metastable.", "In rev-vdW-DF2, with 18 in the cell, a start in which a copy broke up ended 2.70 eV a cell lower, so that layer is at best metastable.", "In rev-vdW-DF2, with 21 in the cell, a start in which two copies came within bonding distance ended 1.27 eV a cell lower, so that layer is at best metastable."], "whether_the_methods_agree_on_further_copies": {"margin_eV": 0.05, "on_each_member's_sign": {"agree": 3, "disagree": 0}, "on_each_pair's_order": {"agree": 3, "disagree": 0}}, "doubts": ["Some of these results are doubtful; see the notes after them."], "notes_on_the_results": {"doubts": ["With 9, 12, 15, 18, 21 in the cell, atoms of the slab move by up to 1.7 Å, which the listed structures don't show. So those energies include a lifting of atoms or a rebuilding of the face, which wasn't searched for itself. They can lie several eV a cell above the lowest, so no further copy's energy is listed between such a row and the next."]}, "run_times": ["a search for a fragment's layers with the learned potential PET-MAD (144 atoms): 5,962 s on 16 vCPUs (AMD EPYC).", "anneals by molecular dynamics, and relaxations with a learned potential, and not DFT, 9 runs (86 to 132 atoms): 66 to 149 s each on one shared H100.", "relaxations with a learned potential, and not DFT, 9 runs (86 to 132 atoms): 1 to 13 s each on one shared H100.", "rev-vdW-DF2 relaxation of a slab in our DFT code, 39 runs (84 to 132 atoms): 22 to 1,501 s each on 16 vCPUs (AMD EPYC, Intel Xeon).", "rev-vdW-DF2 single point on a slab in our DFT code, with a search for lower electronic states, 10 runs (84 to 126 atoms): 16 to 331 s each on 16 vCPUs (AMD EPYC).", "r²SCAN+rVV10 single point on a slab in our DFT code, with a search for lower electronic states, 9 runs (84 to 126 atoms): 87 to 220 s each on 16 vCPUs (AMD EPYC).", "optB88-vdW single point on a slab in our DFT code, with a search for lower electronic states, 9 runs (84 to 126 atoms): 23 to 82 s each on 16 vCPUs (AMD EPYC).", "RPBE single point on a slab in our DFT code, with a search for lower electronic states, 9 runs (84 to 126 atoms): 21 to 77 s each on 16 vCPUs (AMD EPYC).", "rev-vdW-DF2 force constants of an adsorbate by finite differences in our DFT code, 8 runs (86 to 126 atoms): 146 to 318 s each on 16 vCPUs (AMD EPYC)."]}